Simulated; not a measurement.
{"formula": "Pt5B2", "space_group": "C2/c", "property": "Bader charges", "method": {"name": "r²SCAN, with Bader's analysis of the density", "program": "our DFT code", "known_error": "In our tests on over 100 crystals, our DFT code's and VASP's mean charges of an element differed by 0.01 e in the median, and by about 0.3 e at most, in perchlorates, where our DFT code's match a calculation with all the electrons."}, "notes": ["A Bader charge is not an oxidation state: in a salt it's usually smaller, and in an alloy it also counts how the atoms share the space.", "Our own script averages the atoms' charges, and gives any maximum of the density on a bond between two like atoms of a non-metal or metalloid to those atoms.", "Electrons between the atoms, as in an electride, count as an atom's unless the density has a maximum there.", "The values leave out spin–orbit coupling."], "structure": {"cell": {"a": 12.976, "b": 5.129, "c": 5.482, "beta": 95.93}, "sites": [["Pt", "4e", 0, 0.0593, 0.25], ["Pt", "8f", 0.0959, 0.4182, 0.9209], ["Pt", "8f", 0.2125, 0.0444, 0.3204], ["B", "8f", 0.1128, 0.2026, 0.5744]], "relaxed_in": "r²SCAN", "starting_structure": "a calculated one from the Alexandria database"}, "values": {"mean_charges_e": {"Pt": -0.18, "B": 0.44}, "mean_basin_volumes_Å3": {"Pt": 15.8, "B": 5.8}}, "ground_state": {"method": "r²SCAN", "program": "our DFT code", "energy_above_hull_meV_per_atom": 72, "magnetic_order": "none"}, "notes_on_the_results": {"notes": ["The remaining notes are on the crystal's structure and ground state.", "Another structure of this formula, one from Alexandria in space group C2/c too but with its atoms arranged differently, lies 34 meV per atom below the crystal."]}, "run_times": {"this_property": ["Our DFT code, r²SCAN single point with Bader charges (14 atoms, 480 k-points): 28 s on 16 vCPUs (AMD EPYC)."]}}